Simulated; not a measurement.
{"formula": "Hf3Mn2Fe", "space_group": "P4/mmm", "property": "Bader charges", "method": {"name": "r²SCAN, with Bader's analysis of the density", "program": "our DFT code", "known_error": "In our tests on over 100 crystals, our DFT code's and VASP's mean charges of an element differed by 0.01 e in the median, and by about 0.3 e at most, in perchlorates, where our DFT code's match a calculation with all the electrons."}, "notes": ["Sites are numbered by element in the order of the structure's list, and are given only where an element's atoms differ by 0.05 e or more.", "A Bader charge is not an oxidation state: in a salt it's usually smaller, and in an alloy it also counts how the atoms share the space.", "Our own script averages the atoms' charges, and gives any maximum of the density on a bond between two like atoms of a non-metal or metalloid to those atoms.", "Electrons between the atoms, as in an electride, count as an atom's unless the density has a maximum there.", "The values leave out spin–orbit coupling.", "The remaining notes are on the crystal's structure and ground state.", "r²SCAN puts the magnetic metals Cr, Fe and Co too low in energy beside many of their compounds, so one that has been made can seem unstable, most of all where that element is among its competing phases.", "r²SCAN can give a metal moments that are too large, or that the real one lacks, and can choose the wrong order."], "caution": "The crystal's structure or ground state is in some doubt; see the notes after the results.", "structure": {"cell": {"a": 3.183, "c": 9.841}, "sites": [["Hf", "1a", 0, 0, 0], ["Hf", "2g", 0, 0, 0.3441], ["Mn", "2h", 0.5, 0.5, 0.1716], ["Fe", "1d", 0.5, 0.5, 0.5]], "relaxed_in": "r²SCAN", "starting_structure": "a guess, made by putting other elements into a known structure and scaling its cell"}, "values": {"mean_charges_e": {"Hf": 1.02, "Mn": -0.89, "Fe": -1.29}, "charges_of_unlike_sites_e": {"Hf1": 0.9, "Hf2": 1.09}, "mean_basin_volumes_Å3": {"Hf": 15.5, "Mn": 17.9, "Fe": 17.3}}, "ground_state": {"method": "r²SCAN", "program": "our DFT code", "energy_above_hull_meV_per_atom": 113, "magnetic_order": "antiferromagnetic", "kind_of_order_is_decided_in_this_method": false}, "notes_on_the_results": {"notes": ["The remaining notes are on the crystal's structure and ground state.", "The magnetic order is undecided, since the lowest states are too close to rank with confidence.", "Against the structure on which the magnetic orders were first compared, the lowest one's relaxation strains the crystal by up to 3.6% and shifts atoms by up to 0.07 Å."]}, "run_times": {"this_property": ["Our DFT code, r²SCAN single point with Bader charges (12 atoms, 484 k-points, spin-polarised): 34 s on 16 vCPUs (AMD EPYC)."]}}